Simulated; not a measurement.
{"property": "core-level binding energies and their shifts (XPS)", "surface": "hydroxylated bixbyite In₂O₃(111), with 3.4 bridging OH per nm²", "species": "HCOOH (formic acid), after a reaction on the surface. It is split into CHO2 (bonded to the surface's In) and H (bonded to the surface's O). Within the adsorbate 1 O–H bond opened. Within the slab 1 In–O bond opened.", "structure_from": "r²SCAN+rVV10 in our DFT code relaxed it, after a search with a learned potential. That search was for the whole adsorbate and met this product on the way, so other products may lie lower, and the barrier to it wasn't calculated. In that functional it lies at -1.75 eV from the clean slab and the free adsorbate.", "series": ["Core levels of the products of the adsorption of HCOOH on hydroxylated crystalline oxides, changing the oxide", "Core levels of the products of the adsorption of HCOOH on bixbyite In₂O₃(111), changing how the surface is ended"], "slab": "The slab was cut from the bulk crystal, with 3 trilayers, of which the lowest is held. Water was split on it, at places that were sought with the learned potential PET-MAD and ranked in r²SCAN+rVV10. Its back has the same ending, which is held too. Here its cell has 14 H, 80 O, 48 In and C in all, on 1.78 nm², which makes 0.56 of the added species per nm².", "definition": "A binding energy is the energy that takes one electron out of that atom's core shell, with the other electrons relaxed and the nuclei held, as in the main line of an X-ray photoelectron spectrum (XPS). It counts from the clean face's vacuum level, with the substrate's own lines held where they are on the clean face, as spectra are aligned in practice. A measured spectrum counts from the sample's Fermi level, and so lies several eV lower, so it's the distances between the lines here, the substrate's included, that compare with one. A shift is this line less the other, so that a positive one is a higher binding energy. Its initial-state part is the change in the depth of the shell's Kohn–Sham level without a hole, and its final-state part is the rest, which is negative where the hole is better screened. Satellites, multiplets and vibrations are left out.", "method": "Plane-wave PAW DFT in VASP 6.6.1, in r²SCAN, HSE06 and PBEsol, all on that one structure, with a cutoff of 450 eV, real-space projectors, Gaussian smearing of 0.05 eV, the Γ point, and the Coulomb kernel cut off across the vacuum. The PAW files are H, O, In_d and C. Each energy is the difference of two self-consistent total energies, with and without the hole (ΔSCF). The hole is spherical and has no spin, and the rest of the core is frozen. The runs have no spin. The electron leaves the slab. Our own classical correction turns the thin slab, with a hole in every cell, into a thick solid with one hole. It treats the hole as a charge in a layered dielectric (after Komsa and Pasquarello, Phys. Rev. Lett. 110, 095505, 2013), whose permittivity is the slab's own answer to a field in r²SCAN. With a hole the bands' fillings are held, with few or no empty bands, so VASP's warnings of too few bands and of their order are expected. The energy is minimised until a step gains under 3 meV, or for at most 16 steps (twice, if those still gain over 30), in PBEsol from the ground state's orbitals, and then in each other functional from the last one's. That aims at the state which grows out of the ground state, though where the hole pulls an empty level down, electrons can drift into it. Charges are Bader's, from critic2, and count the hole's own. They're only a rough guide to a shift, since a hole makes its atom's basin swell, and the border between two atoms of one element moves easily. So a species' gain of Bader electrons overstates what the hole draws from the slab, most of all where its atom is bonded to the surface. A bond here is a distance within about 0.4 Å of the sum of two covalent radii.", "scale": "The calculation gives only differences, so each functional is made to match one measured line of each element, which no shift depends on: O 1s at 539.9 eV in H2O gas (as given by Ozaki et al., 2016); C 1s at 290.84 eV in CH4 gas (as given by Wang and Chong, 2025); In 3d5/2 at 443.9 eV from the Fermi level in indium (as given by the X-Ray Data Booklet), with HSE06 made to match r²SCAN on InMe3 gas instead. ", "known_errors": "Our lab check was on OH, water and small molecules on oxides, half of them on TiO₂. r²SCAN missed 14 measured shifts between two lines of one element in one sample by 0.30 eV on average, or 11% of their mean size (HSE06 by 0.31 eV and PBEsol by 0.29 eV), and by 1.1 at most, and had the right sign in 14 of the 14 of 0.2 eV or more. It missed 4 distances between lines of unlike elements by 0.34 eV on average, or 0.16% (HSE06 by 0.26 eV and PBEsol by 0.53 eV), and by 0.5 at most. That met our own marks. The scale of In is set in a metallic crystal, and carries over to other materials less well. On such scales r²SCAN's binding energies of gases were off from measurements by -0.1 to +0.1 eV for Sn, -1.2 to -0.3 eV for Ti, -1.1 to -0.3 eV for Cr, +0.3 to +0.4 eV for Fe and +0.2 to +0.9 eV for Co (at most 0.3%), and no other element was tested. A distance between such a line and another element's has that error too, and shifts between like compounds should be surer. On the molecules by which we chose the PAW files, r²SCAN's shifts differed on average from those of all-electron PySCF, whose whole core relaxes, by 0.03 eV for O (2%; 8 molecules; 0.05 eV in the final-state part alone), 0.05 eV for C (1%; 10 molecules; 0.03 eV in the final-state part alone) and 0.04 eV for In (2%; 3 molecules; 0.08 eV in the final-state part alone). In tests on a few insulators and semiconductors, a line moved by 0.03 eV on average and 0.16 at most with the holes twice as far apart, at the same coverage (21 holes, in PBEsol); by 0.03 eV on average and 0.10 at most with a thicker slab (9 holes, in PBEsol); by 0.01 eV on average and 0.08 at most with a finer k-mesh (15 holes, in PBEsol); by 0.03 eV on average and 0.13 at most with a cutoff of 600 eV and exact projectors (9 holes, in r²SCAN). Between our thin slabs of one compound, the distance of the substrate's own lines from each other varies by up to about 0.4 eV (0.7 in SrTiO₃). No shift of a surface species from a free molecule was checked against measurements, and such a one also has the error of the face's vacuum level. The lines are for this coverage, and include the field of the species in the other cells. In three PBEsol tests outside metals, a quarter of the coverage moved a line by 0.14 to 0.37 eV, or 14 to 27% of the species' change to the vacuum level. A line also depends on its structure: bonds 0.02 Å shorter moved one molecule's Hf 4f by 0.22 eV.", "substrate": {"about": "Its own lines are of a hole on one atom near the clean slab's middle, which is only 4 Å under its outermost atoms, moved by their initial-state shifts to the mean of that element's atoms there.", "binding_energy_eV": {"In 3d5/2": {"r²SCAN": 448.24, "HSE06": 448.26, "PBEsol": 448.19}, "O 1s": {"r²SCAN": 533.87, "HSE06": 533.83, "PBEsol": 534.06}}, "standard_deviation_of_those_atoms'_levels_in_r²SCAN_eV": {"In": 0.26, "O": 0.22}, "electronic_permittivity_in_the_slab's_middle_in_r²SCAN": 4.3, "change_of_the_vacuum_level_from_the_clean_face's_in_r²SCAN_eV": 0.08}, "lines": [{"line": "O 1s", "atom": "O1", "which_is": "O in CHO2, bonded to C, and to In of the surface", "atoms_like_it_with_itself": 2, "bond_lengths_ang": {"C": [1.27], "surface In": [2.29]}, "hydrogen_bonds": ["accepted from O, 1.75 Å from the H"], "height_over_the_clean_face's_outermost_heavy_atom_ang": 0.5, "binding_energy_eV": {"r²SCAN": 536.58, "HSE06": 536.52, "PBEsol": 536.6}, "shifts": [{"from": "the substrate's own line", "eV": {"r²SCAN": 2.71, "HSE06": 2.69, "PBEsol": 2.54}, "initial-state_part_in_r²SCAN_eV": 1.25, "final-state_part_in_r²SCAN_eV": 1.46}, {"from": "free HCOOH's O bonded to C", "eV": {"r²SCAN": -2.3, "HSE06": -2.36, "PBEsol": -2.37}, "initial-state_part_in_r²SCAN_eV": -0.24, "final-state_part_in_r²SCAN_eV": -2.06}], "in_r²SCAN": {"bader_charge_without_and_with_the_hole_e": [-1.28, -0.74], "species'_gain_of_bader_electrons_with_the_hole": 0.21, "range_of_the_like_atoms'_initial-state_shifts_from_this_one_eV": [0.0, 0.07], "correction_for_the_hole's_images_already_included_eV": 1.91}}, {"line": "C 1s", "atom": "C2", "which_is": "C in CHO2, bonded to H and 2 O", "atoms_like_it_with_itself": 1, "bond_lengths_ang": {"H": [1.1], "O": [1.25, 1.27]}, "height_over_the_clean_face's_outermost_heavy_atom_ang": 1.0, "doubt": "Its energy was slow to settle, probably as electrons drifted into a level that the hole pulls down. So every functional's value may include some or all of that transfer, and a measured line may be split, or lie higher. ", "binding_energy_eV": {"r²SCAN": 293.06, "HSE06": 293.39, "PBEsol": 292.84}, "shifts": [{"from": "free HCOOH's C bonded to H and 2 O", "eV": {"r²SCAN": -2.67, "HSE06": -2.52, "PBEsol": -2.75}, "initial-state_part_in_r²SCAN_eV": -0.43, "final-state_part_in_r²SCAN_eV": -2.24}], "in_r²SCAN": {"bader_charge_without_and_with_the_hole_e": [1.68, 0.49], "species'_gain_of_bader_electrons_with_the_hole": 0.37, "correction_for_the_hole's_images_already_included_eV": 1.88}}, {"line": "In 3d5/2", "atom": "In3", "which_is": "surface In bonded to 5 O, and to O of the species", "atoms_like_it_with_itself": 2, "bond_lengths_ang": {"O": [2.12, 2.16, 2.19, 2.2, 2.27], "species O": [2.29]}, "height_over_the_clean_face's_outermost_heavy_atom_ang": -1.4, "binding_energy_eV": {"r²SCAN": 448.52, "HSE06": 448.53, "PBEsol": 448.45}, "shifts": [{"from": "the substrate's own line", "eV": {"r²SCAN": 0.27, "HSE06": 0.27, "PBEsol": 0.26}, "initial-state_part_in_r²SCAN_eV": 0.15, "final-state_part_in_r²SCAN_eV": 0.12}], "in_r²SCAN": {"bader_charge_without_and_with_the_hole_e": [1.96, 2.39], "correction_for_the_hole's_images_already_included_eV": 1.7}}, {"line": "O 1s", "atom": "O4", "which_is": "surface O bonded to 2 H and In", "atoms_like_it_with_itself": 1, "bond_lengths_ang": {"H": [0.98, 0.98], "In": [2.32]}, "hydrogen_bonds": ["donated to O, 1.85 Å from the H", "donated to O, 1.75 Å from the H"], "height_over_the_clean_face's_outermost_heavy_atom_ang": 0.9, "binding_energy_eV": {"r²SCAN": 537.76, "HSE06": 537.76, "PBEsol": 537.64}, "shifts": [{"from": "the substrate's own line", "eV": {"r²SCAN": 3.89, "HSE06": 3.93, "PBEsol": 3.59}, "initial-state_part_in_r²SCAN_eV": 1.9, "final-state_part_in_r²SCAN_eV": 1.99}], "in_r²SCAN": {"bader_charge_without_and_with_the_hole_e": [-1.32, null], "correction_for_the_hole's_images_already_included_eV": 1.91}}], "agreement_of_the_functionals": {"shifts_whose_sign_they_agree_on": 5, "shifts_whose_sign_they_disagree_on": 0, "their_mean_span": "0.16 eV, or 7% of the shifts' mean size"}, "clean_face's_top_atoms'_binding_energies_in_r²SCAN_eV": ["O bonded to H and 2 In, 0.0 Å deep: 535.39", "In bonded to 6 O, 1.2 Å deep: 448.66", "O bonded to H and 3 In, 0.3 Å deep: 536.43", "O bonded to 3 In, 0.8 Å deep: 533.67", "In bonded to 5 O, 1.3 Å deep: 448.44", "O bonded to 4 In, 2.2 Å deep: 533.57", "O bonded to 4 In, 1.9 Å deep: 534.00", "In bonded to 5 O, 1.7 Å deep: 448.78"], "structure": {"about": "In Å, with z along the outward normal. The atoms with lines are numbered, and the rest of the species and the slab's nearest atoms follow.", "cell_ang": [[14.324, 0.0, 0.0], [-7.162, 12.405, 0.0], [0.0, 0.0, 22.0]], "atoms": ["O1 0.00 0.00 0.00", "C2 0.05 -1.17 0.50", "In3 -0.95 0.76 -1.94", "O4 2.40 1.08 0.39", "O 0.44 -2.22 -0.04", "H -0.28 -1.25 1.55", "H 2.47 2.06 0.25", "H 1.45 0.86 0.46", "O -2.83 -0.07 -1.44", "O 0.98 1.50 -2.58", "O -1.25 0.84 -4.10", "O -1.10 2.87 -1.34", "In 1.09 -2.56 -2.17", "O -0.66 -1.40 -2.54", "In 2.87 0.95 -1.88", "H 4.51 -0.24 0.07", "O 2.79 3.09 -1.26", "O 4.60 -0.23 -0.89", "O 2.86 -3.54 -1.50", "In -2.76 -1.98 -2.31", "In 0.63 1.92 -4.69", "O 0.53 -4.67 -2.43", "In 0.81 3.70 -1.77", "In -0.70 -1.18 -4.76"]}, "run_times": ["the ground state of a slab in VASP, in PBEsol and then r²SCAN and then HSE06, with its answer to a field (143 atoms): 4,121 s on 16 vCPUs (AMD EPYC).", "a core hole of a slab in VASP, in PBEsol and then r²SCAN and then HSE06, 4 runs (143 atoms): 2,407 to 3,973 s each on 16 vCPUs (AMD EPYC, Intel Xeon)."]}